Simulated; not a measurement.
{"material": "amorphous Be₀.₈Hf₀.₂O₁.₂ on InGaAs₂", "family": "amorphous insulators on silicon, germanium and other cubic channels", "design": {"channel": "InGaAs2", "host": "Be", "guest": "Hf", "share": 0.2, "nitrogen": 0}, "what": "one periodic stack of amorphous Be₀.₈Hf₀.₂O₁.₂ and InGaAs₂(001), with two interfaces", "formula": "Be68Ga24Hf17In24As40O114", "method": "A stack is periodic, with two abrupt interfaces on InGaAs₂(001), and has no native oxide, interlayer, hydrogen or fixed charge. Both of the channel's faces end in Ga and In. The insulator has just enough extra anions to take the electrons of the faces' cut bonds. The channel is an unstrained, ordered cell of eight atoms, and not a random alloy. The insulator was melted and quenched between the faces by the learned potential PET-MAD, with every mass set to 25 u, under restraints that keep the channel whole, its back bonds free of anions, the anions apart and the film unpolarised. Then r²SCAN relaxed it for up to about eight steps at one k-point, with the channel's inner planes held, and lined up the two sides by the potentials at their atoms. The insulator's edges are medians over 6 cells of the glass alone, which PET-MAD quenched and r²SCAN relaxed. They are from PBE0 with 1/ε∞ of exact exchange, in one snapshot of PET-MAD's zero-point and 300 K vibrations. The channel's edges are HSE06's at r²SCAN's lattice, with the valence edge raised as spin–orbit coupling raises r²SCAN's. The code is our DFT code, but for the channel's lattice and spin–orbit shift and the glass's ε∞, which are VASP's.", "check_against_measurements": {"summary": "This method failed its check, against internal photoemission from one group on 12 channels and photoemission from seven groups on silicon. Between channels, a change in the insulator's conduction edge over the channel's valence edge was 0.68 eV off (root mean square), where 0.5 was allowed and predicting no change gives 0.70. A change of insulator was 0.69 eV off for electrons, against 0.64, and 0.87 for holes, against 0.92. Without silica, both were about twice as far off as predicting no change. Against internal photoemission, the conduction edges of insulators other than silica lay 0.5 eV too low on silicon, on average, and 0.5 eV too high on germanium. Barriers for holes were 0.7 eV too high on average, and Al₂O₃'s and HfO₂'s on silicon 0.9 to 2.3 eV too high. Nine of the alloy channels weren't compared, SiGe among them. The channel's gap, which the barrier for electrons subtracts, is unchecked, as are the density, the permittivity and the bonds.", "properties": {}}, "caveats": ["The potential feels no long-range field, and it sets where the ions near the interface end up, and so the interface's dipole. Melting eight pairs again in r²SCAN moved their mean barriers by up to 0.7 eV, and the standard errors leave that out.", "A stack has a gap if r²SCAN gives it over 0.3 eV at its one k-point. The others are averaged in, and the mean is unsound if they are the majority.", "By our own rule, a cell is partly crystallised if its cations' strongest Bragg peak is over half a perfect crystal's. Glassy ones have 0.15 to 0.4 of it, and some lie between.", "The hybrid's gaps of these glasses can miss those of real films by about 2 eV either way. Silica's is 9.9 eV against a measured 8.9 (Afanas'ev and Stesmans, 2000)."], "this_stack": {"electron_barrier_ev": 3.377, "hole_barrier_ev": 3.518, "r2scan_gap_at_one_k_point_ev": 1.483}, "mean_of_all_stacks": {"electron_barrier_ev": 3.637, "hole_barrier_ev": 3.256, "percent_with_a_gap": 100.0}, "partly_crystallised": false, "strongest_bragg_peak_of_the_cations": 0.111, "mean_atom_of_the_channel_faces": {"bonds_to_insulator_anions": 2.188, "bonds_to_insulator_cations": 0.125, "bonds_along_the_face": 0.0, "share_with_under_four_bonds": 0.0}, "largest_force_left_ev_angstrom": 0.215, "quench_ps": 14.7, "structure_from_learned_potential": {"lattice_angstrom": [[11.782, 0.0, 0.0], [0.0, 11.782, 0.0], [0.0, 0.0, 30.565]], "sites_fractional": [["Ga", 0.9744, 0.9741, 0.4791], ["In", 0.2619, 0.2717, 0.486], ["Ga", 0.0356, 0.5371, 0.4693], ["In", 0.2461, 0.7679, 0.4844], ["Ga", 0.5176, 0.9866, 0.4762], ["In", 0.6981, 0.2153, 0.4899], ["Ga", 0.4754, 0.5172, 0.4786], ["In", 0.7797, 0.7343, 0.4937], ["As", 0.12, 0.3702, 0.4313], ["As", 0.3872, 0.1249, 0.4371], ["As", 0.1104, 0.8775, 0.4315], ["As", 0.3741, 0.6441, 0.4301], ["As", 0.6096, 0.3784, 0.439], ["As", 0.8706, 0.128, 0.441], ["As", 0.6385, 0.8575, 0.4353], ["As", 0.8894, 0.634, 0.4297], ["Ga", 0.9974, 0.2477, 0.3864], ["In", 0.2528, 0.0055, 0.3863], ["Ga", 0.0023, 0.7544, 0.3824], ["In", 0.2511, 0.5019, 0.3843], ["Ga", 0.4999, 0.2518, 0.3873], ["In", 0.753, 0.0002, 0.3863], ["Ga", 0.5062, 0.7528, 0.3852], ["In", 0.7484, 0.4955, 0.3872], ["As", 0.1151, 0.125, 0.3373], ["As", 0.385, 0.375, 0.3373], ["As", 0.1151, 0.625, 0.3373], ["As", 0.385, 0.875, 0.3373], ["As", 0.6151, 0.125, 0.3373], ["As", 0.885, 0.375, 0.3373], ["As", 0.6151, 0.625, 0.3373], ["As", 0.885, 0.875, 0.3373], ["Ga", 0.0, 0.0, 0.2891], ["In", 0.25, 0.25, 0.2891], ["Ga", 0.0, 0.5, 0.2891], ["In", 0.25, 0.75, 0.2891], ["Ga", 0.5, 0.0, 0.2891], ["In", 0.75, 0.25, 0.2891], ["Ga", 0.5, 0.5, 0.2891], ["In", 0.75, 0.75, 0.2891], ["As", 0.1151, 0.375, 0.2409], ["As", 0.385, 0.125, 0.2409], ["As", 0.1151, 0.875, 0.2409], ["As", 0.385, 0.625, 0.2409], ["As", 0.6151, 0.375, 0.2409], ["As", 0.885, 0.125, 0.2409], ["As", 0.6151, 0.875, 0.2409], ["As", 0.885, 0.625, 0.2409], ["Ga", 0.0, 0.25, 0.1927], ["In", 0.25, 0.0, 0.1927], ["Ga", 0.0, 0.75, 0.1927], ["In", 0.25, 0.5, 0.1927], ["Ga", 0.5, 0.25, 0.1927], ["In", 0.75, 0.0, 0.1927], ["Ga", 0.5, 0.75, 0.1927], ["In", 0.75, 0.5, 0.1927], ["As", 0.1151, 0.125, 0.1445], ["As", 0.385, 0.375, 0.1445], ["As", 0.1151, 0.625, 0.1445], ["As", 0.385, 0.875, 0.1445], ["As", 0.6151, 0.125, 0.1445], ["As", 0.885, 0.375, 0.1445], ["As", 0.6151, 0.625, 0.1445], ["As", 0.885, 0.875, 0.1445], ["Ga", 0.9937, 0.0037, 0.0968], ["In", 0.2606, 0.2415, 0.0951], ["Ga", 0.9997, 0.5035, 0.0963], ["In", 0.2516, 0.7464, 0.0952], ["Ga", 0.4969, 0.0052, 0.0973], ["In", 0.7497, 0.2488, 0.0941], ["Ga", 0.5016, 0.498, 0.096], ["In", 0.7518, 0.7495, 0.0937], ["As", 0.1283, 0.3857, 0.0517], ["As", 0.4003, 0.1286, 0.0443], ["As", 0.1078, 0.8768, 0.0498], ["As", 0.3902, 0.6206, 0.0461], ["As", 0.6089, 0.3739, 0.0458], ["As", 0.886, 0.1228, 0.0452], ["As", 0.6186, 0.8888, 0.0493], ["As", 0.8888, 0.6237, 0.0422], ["Ga", 0.0096, 0.2628, 0.0075], ["In", 0.2677, 0.9812, 0.0086], ["Ga", 0.0206, 0.7463, 0.9972], ["In", 0.2365, 0.5189, 0.996], ["Ga", 0.5336, 0.2729, 0.9769], ["In", 0.7213, 0.0318, 0.9927], ["Ga", 0.4798, 0.7816, 0.0063], ["In", 0.7696, 0.4672, 0.9995], ["Be", 0.6138, 0.6267, 0.8495], ["O", 0.3004, 0.3781, 0.7388], ["Hf", 0.6053, 0.598, 0.5776], ["O", 0.8137, 0.4477, 0.7829], ["O", 0.2612, 0.9006, 0.5308], ["Be", 0.831, 0.9454, 0.8082], ["O", 0.0209, 0.6614, 0.756], ["Be", 0.5086, 0.4527, 0.834], ["O", 0.1426, 0.519, 0.7107], ["Be", 0.5485, 0.0788, 0.5652], ["O", 0.423, 0.8625, 0.6012], ["O", 0.224, 0.0499, 0.6899], ["Be", 0.0174, 0.4863, 0.6933], ["Be", 0.4167, 0.1858, 0.5948], ["O", 0.4608, 0.408, 0.6469], ["O", 0.6283, 0.4231, 0.856], ["Hf", 0.257, 0.8702, 0.7917], ["O", 0.455, 0.3458, 0.8033], ["Be", 0.6858, 0.3004, 0.8526], ["Be", 0.9285, 0.6692, 0.7215], ["Be", 0.5344, 0.1333, 0.7115], ["Be", 0.9034, 0.0831, 0.9195], ["Be", 0.9248, 0.0456, 0.6643], ["O", 0.2385, 0.8163, 0.9051], ["Be", 0.3539, 0.6582, 0.7236], ["O", 0.9603, 0.9808, 0.8139], ["O", 0.3654, 0.6513, 0.9205], ["Be", 0.7482, 0.5095, 0.7458], ["Be", 0.714, 0.705, 0.795], ["O", 0.5532, 0.4294, 0.5629], ["O", 0.6513, 0.2053, 0.8883], ["Hf", 0.5892, 0.3527, 0.6858], ["Be", 0.1516, 0.6236, 0.7457], ["Be", 0.5298, 0.7669, 0.5286], ["O", 0.5725, 0.9195, 0.8806], ["Be", 0.0951, 0.9224, 0.623], ["Be", 0.5567, 0.5812, 0.7576], ["O", 0.9734, 0.543, 0.914], ["Be", 0.7592, 0.1742, 0.7888], ["Be", 0.7314, 0.2176, 0.9285], ["Be", 0.3771, 0.7412, 0.618], ["Hf", 0.135, 0.4007, 0.7639], ["O", 0.9056, 0.8553, 0.5147], ["O", 0.7548, 0.0416, 0.7939], ["O", 0.4358, 0.1826, 0.9414], ["Be", 0.3994, 0.3984, 0.9178], ["O", 0.3531, 0.5654, 0.6892], ["O", 0.1579, 0.3829, 0.5391], ["Be", 0.1583, 0.5216, 0.5397], ["O", 0.2296, 0.3147, 0.8227], ["Be", 0.8965, 0.3842, 0.8139], ["O", 0.666, 0.2494, 0.8057], ["Hf", 0.0562, 0.6759, 0.9022], ["O", 0.4172, 0.9218, 0.7736], ["Be", 0.6203, 0.4673, 0.9098], ["O", 0.0288, 0.4403, 0.6422], ["O", 0.3509, 0.7328, 0.8285], ["Be", 0.5721, 0.8706, 0.6053], ["Hf", 0.9959, 0.8035, 0.7902], ["Be", 0.2165, 0.6416, 0.8229], ["O", 0.4653, 0.8747, 0.5143], ["Be", 0.2131, 0.2742, 0.5694], ["O", 0.6898, 0.6254, 0.7532], ["Be", 0.2985, 0.5352, 0.8985], ["Be", 0.3426, 0.3739, 0.8303], ["Be", 0.6541, 0.0098, 0.7654], ["O", 0.195, 0.9944, 0.6017], ["O", 0.5873, 0.0879, 0.5133], ["O", 0.5746, 0.9969, 0.9536], ["O", 0.0244, 0.0552, 0.9007], ["Be", 0.8601, 0.3587, 0.7411], ["Hf", 0.4924, 0.8674, 0.715], ["Be", 0.4311, 0.3846, 0.552], ["Be", 0.4394, 0.0562, 0.7821], ["Be", 0.4269, 0.5384, 0.6496], ["O", 0.8834, 0.8015, 0.6426], ["O", 0.5444, 0.7675, 0.9506], ["O", 0.1058, 0.216, 0.9623], ["Be", 0.5697, 0.8836, 0.9302], ["O", 0.7261, 0.257, 0.5538], ["O", 0.9612, 0.7259, 0.8515], ["Be", 0.653, 0.8328, 0.862], ["O", 0.4627, 0.1347, 0.8321], ["Be", 0.8488, 0.2893, 0.5705], ["O", 0.1431, 0.5806, 0.584], ["O", 0.6895, 0.3392, 0.6301], ["O", 0.7699, 0.8098, 0.8866], ["O", 0.1611, 0.6044, 0.4984], ["O", 0.3491, 0.3052, 0.5803], ["O", 0.7515, 0.6147, 0.8375], ["O", 0.2382, 0.7246, 0.7301], ["O", 0.4545, 0.6305, 0.6145], ["Be", 0.3849, 0.9214, 0.5538], ["Be", 0.9999, 0.876, 0.5497], ["Be", 0.1266, 0.3524, 0.6397], ["Be", 0.7489, 0.4782, 0.8344], ["O", 0.1969, 0.1595, 0.5384], ["Be", 0.4354, 0.3725, 0.7515], ["O", 0.6391, 0.1832, 0.6847], ["O", 0.9267, 0.6053, 0.5991], ["Be", 0.6254, 0.3234, 0.5816], ["O", 0.8709, 0.1868, 0.6105], ["Be", 0.1553, 0.707, 0.5965], ["O", 0.2016, 0.9771, 0.8431], ["Be", 0.1956, 0.0102, 0.5481], ["O", 0.5813, 0.5965, 0.8979], ["Be", 0.473, 0.7028, 0.8059], ["O", 0.4719, 0.0268, 0.689], ["Be", 0.4986, 0.6657, 0.9237], ["O", 0.815, 0.8105, 0.8023], ["O", 0.9185, 0.3723, 0.982], ["O", 0.5165, 0.3978, 0.9386], ["Be", 0.2541, 0.9474, 0.8988], ["O", 0.0215, 0.3645, 0.8111], ["O", 0.3479, 0.8532, 0.6809], ["O", 0.5225, 0.6361, 0.5159], ["Hf", 0.0257, 0.1379, 0.5815], ["O", 0.8601, 0.2067, 0.9209], ["O", 0.3609, 0.1828, 0.645], ["Hf", 0.8188, 0.4774, 0.6434], ["Be", 0.2296, 0.7838, 0.6787], ["O", 0.2053, 0.6086, 0.8735], ["O", 0.4628, 0.2551, 0.7196], ["O", 0.8255, 0.3714, 0.8557], ["Be", 0.1633, 0.295, 0.9231], ["Hf", 0.3422, 0.0029, 0.6407], ["O", 0.0675, 0.3339, 0.8921], ["Be", 0.1122, 0.1038, 0.9343], ["Hf", 0.2776, 0.1388, 0.8379], ["O", 0.0914, 0.1543, 0.8265], ["O", 0.1261, 0.25, 0.6093], ["Hf", 0.5297, 0.0839, 0.8966], ["O", 0.2191, 0.0286, 0.9439], ["Be", 0.3057, 0.7211, 0.8789], ["Hf", 0.7531, 0.8641, 0.6819], ["O", 0.3847, 0.4066, 0.5054], ["Hf", 0.2901, 0.2015, 0.7118], ["O", 0.5511, 0.205, 0.5914], ["Be", 0.8708, 0.5304, 0.5548], ["O", 0.9121, 0.5777, 0.6885], ["O", 0.6935, 0.5765, 0.6326], ["O", 0.6087, 0.7739, 0.5691], ["O", 0.994, 0.0468, 0.7084], ["O", 0.1471, 0.7583, 0.8157], ["Be", 0.2655, 0.4662, 0.6963], ["O", 0.8659, 0.2248, 0.7645], ["O", 0.1546, 0.6741, 0.9664], ["O", 0.8314, 0.9836, 0.9394], ["O", 0.2461, 0.7356, 0.629], ["O", 0.467, 0.7, 0.7474], ["Be", 0.1187, 0.9741, 0.7068], ["O", 0.959, 0.2569, 0.5399], ["O", 0.5215, 0.573, 0.8111], ["O", 0.0503, 0.7991, 0.5872], ["O", 0.1318, 0.2265, 0.7405], ["O", 0.4093, 0.0576, 0.5744], ["O", 0.9909, 0.0071, 0.6236], ["O", 0.6583, 0.9034, 0.7363], ["O", 0.756, 0.4147, 0.7068], ["Hf", 0.9115, 0.3814, 0.9154], ["O", 0.6009, 0.831, 0.6583], ["O", 0.9711, 0.4857, 0.5211], ["Be", 0.0242, 0.3676, 0.5328], ["Be", 0.3548, 0.3263, 0.6347], ["O", 0.9824, 0.3906, 0.7267], ["O", 0.2464, 0.2107, 0.8985], ["O", 0.9581, 0.7858, 0.9422], ["O", 0.742, 0.4386, 0.933], ["O", 0.8502, 0.4188, 0.583], ["O", 0.3614, 0.0309, 0.8895], ["Be", 0.5379, 0.2203, 0.8022], ["O", 0.6749, 0.2022, 0.9736], ["Hf", 0.7032, 0.1441, 0.6253], ["O", 0.1029, 0.8618, 0.6726], ["Be", 0.3184, 0.1236, 0.9267], ["O", 0.319, 0.1184, 0.7716], ["Be", 0.0377, 0.5361, 0.6079], ["O", 0.1213, 0.9241, 0.7574], ["Be", 0.2745, 0.7531, 0.9498], ["Be", 0.0536, 0.0383, 0.8508], ["Be", 0.0978, 0.2972, 0.8443], ["O", 0.2006, 0.5519, 0.7877], ["O", 0.7927, 0.0195, 0.6656], ["Be", 0.8277, 0.7245, 0.8533], ["O", 0.5347, 0.4606, 0.7347], ["O", 0.556, 0.0964, 0.7617], ["Be", 0.8507, 0.8592, 0.9234], ["O", 0.2742, 0.4332, 0.9363], ["O", 0.9032, 0.805, 0.7208], ["Be", 0.9767, 0.8245, 0.6785], ["O", 0.6258, 0.0029, 0.5983], ["O", 0.7607, 0.604, 0.5392], ["Be", 0.9395, 0.7321, 0.607], ["O", 0.3383, 0.8281, 0.985], ["O", 0.6024, 0.7551, 0.8245], ["O", 0.2443, 0.365, 0.6612], ["O", 0.3861, 0.4485, 0.869], ["Hf", 0.008, 0.1307, 0.7654], ["O", 0.0498, 0.9966, 0.5357]]}, "structure_after_r2scan": {"lattice_angstrom": [[11.782, 0.0, 0.0], [0.0, 11.782, 0.0], [0.0, 0.0, 30.565]], "sites_fractional": [["Ga", 0.9708, 0.9729, 0.4793], ["In", 0.2599, 0.2692, 0.4866], ["Ga", 0.0338, 0.5345, 0.4702], ["In", 0.2417, 0.766, 0.485], ["Ga", 0.5145, 0.9857, 0.4769], ["In", 0.6952, 0.2137, 0.4916], ["Ga", 0.4723, 0.5159, 0.4789], ["In", 0.7762, 0.7335, 0.4938], ["As", 0.1183, 0.3688, 0.4319], ["As", 0.3859, 0.1244, 0.4376], ["As", 0.1075, 0.8763, 0.4318], ["As", 0.3713, 0.6441, 0.4306], ["As", 0.608, 0.3773, 0.4399], ["As", 0.8688, 0.1287, 0.4421], ["As", 0.6361, 0.8561, 0.4361], ["As", 0.8887, 0.633, 0.4302], ["Ga", 0.9965, 0.247, 0.3865], ["In", 0.2518, 0.0044, 0.3868], ["Ga", 0.0008, 0.7529, 0.3825], ["In", 0.2497, 0.5004, 0.3847], ["Ga", 0.4992, 0.2511, 0.3877], ["In", 0.7525, 0.9994, 0.3869], ["Ga", 0.5045, 0.7518, 0.3855], ["In", 0.7477, 0.4944, 0.388], ["As", 0.1151, 0.125, 0.3373], ["As", 0.385, 0.375, 0.3373], ["As", 0.1151, 0.625, 0.3373], ["As", 0.385, 0.875, 0.3373], ["As", 0.6151, 0.125, 0.3373], ["As", 0.885, 0.375, 0.3373], ["As", 0.6151, 0.625, 0.3373], ["As", 0.885, 0.875, 0.3373], ["Ga", 0.0, 0.0, 0.2891], ["In", 0.25, 0.25, 0.2891], ["Ga", 0.0, 0.5, 0.2891], ["In", 0.25, 0.75, 0.2891], ["Ga", 0.5, 0.0, 0.2891], ["In", 0.75, 0.25, 0.2891], ["Ga", 0.5, 0.5, 0.2891], ["In", 0.75, 0.75, 0.2891], ["As", 0.1151, 0.375, 0.2409], ["As", 0.385, 0.125, 0.2409], ["As", 0.1151, 0.875, 0.2409], ["As", 0.385, 0.625, 0.2409], ["As", 0.6151, 0.375, 0.2409], ["As", 0.885, 0.125, 0.2409], ["As", 0.6151, 0.875, 0.2409], ["As", 0.885, 0.625, 0.2409], ["Ga", 0.0, 0.25, 0.1927], ["In", 0.25, 0.0, 0.1927], ["Ga", 0.0, 0.75, 0.1927], ["In", 0.25, 0.5, 0.1927], ["Ga", 0.5, 0.25, 0.1927], ["In", 0.75, 0.0, 0.1927], ["Ga", 0.5, 0.75, 0.1927], ["In", 0.75, 0.5, 0.1927], ["As", 0.1151, 0.125, 0.1445], ["As", 0.385, 0.375, 0.1445], ["As", 0.1151, 0.625, 0.1445], ["As", 0.385, 0.875, 0.1445], ["As", 0.6151, 0.125, 0.1445], ["As", 0.885, 0.375, 0.1445], ["As", 0.6151, 0.625, 0.1445], ["As", 0.885, 0.875, 0.1445], ["Ga", 0.9938, 0.0035, 0.0969], ["In", 0.259, 0.2431, 0.0948], ["Ga", 0.9997, 0.5019, 0.0957], ["In", 0.2502, 0.7482, 0.0955], ["Ga", 0.4975, 0.0051, 0.0969], ["In", 0.7483, 0.2502, 0.0942], ["Ga", 0.5027, 0.4969, 0.0962], ["In", 0.7536, 0.7472, 0.094], ["As", 0.1246, 0.3819, 0.0503], ["As", 0.4008, 0.1311, 0.044], ["As", 0.1076, 0.8776, 0.0491], ["As", 0.3884, 0.6196, 0.0479], ["As", 0.6076, 0.3726, 0.0453], ["As", 0.8814, 0.1191, 0.0461], ["As", 0.6181, 0.8849, 0.0502], ["As", 0.8895, 0.622, 0.0418], ["Ga", 0.0026, 0.256, 0.0073], ["In", 0.2717, 0.979, 0.0086], ["Ga", 0.0225, 0.7441, 0.997], ["In", 0.235, 0.5211, 0.9977], ["Ga", 0.5302, 0.2649, 0.9768], ["In", 0.7182, 0.0264, 0.9936], ["Ga", 0.4794, 0.7765, 0.0075], ["In", 0.77, 0.4649, 0.9986], ["Be", 0.611, 0.6205, 0.8491], ["O", 0.2967, 0.3743, 0.7389], ["Hf", 0.6004, 0.5962, 0.5775], ["O", 0.8017, 0.4361, 0.7818], ["O", 0.2571, 0.8997, 0.5315], ["Be", 0.8269, 0.9359, 0.8117], ["O", 0.0155, 0.6527, 0.7574], ["Be", 0.5024, 0.453, 0.8358], ["O", 0.1378, 0.5164, 0.7115], ["Be", 0.5423, 0.0783, 0.5657], ["O", 0.4159, 0.8605, 0.6018], ["O", 0.2168, 0.0501, 0.6901], ["Be", 0.0146, 0.483, 0.6923], ["Be", 0.4111, 0.1855, 0.596], ["O", 0.4546, 0.4066, 0.6483], ["O", 0.6231, 0.4171, 0.8558], ["Hf", 0.2489, 0.8644, 0.7898], ["O", 0.4462, 0.3474, 0.805], ["Be", 0.6827, 0.2949, 0.8529], ["Be", 0.9264, 0.664, 0.7217], ["Be", 0.5332, 0.1272, 0.7107], ["Be", 0.8985, 0.073, 0.9199], ["Be", 0.9148, 0.0444, 0.6638], ["O", 0.2355, 0.8143, 0.9054], ["Be", 0.3498, 0.6609, 0.7245], ["O", 0.9555, 0.9714, 0.8159], ["O", 0.3669, 0.6573, 0.9203], ["Be", 0.7251, 0.5016, 0.7478], ["Be", 0.7083, 0.7023, 0.7947], ["O", 0.5498, 0.4261, 0.5635], ["O", 0.6477, 0.1973, 0.8885], ["Hf", 0.5833, 0.349, 0.6859], ["Be", 0.1471, 0.6193, 0.7469], ["Be", 0.5254, 0.7661, 0.5292], ["O", 0.5686, 0.9101, 0.8824], ["Be", 0.0872, 0.9198, 0.6232], ["Be", 0.5471, 0.5819, 0.7579], ["O", 0.9727, 0.5334, 0.9142], ["Be", 0.7499, 0.16, 0.7952], ["Be", 0.7275, 0.2066, 0.9287], ["Be", 0.3728, 0.7392, 0.6186], ["Hf", 0.1284, 0.3969, 0.7649], ["O", 0.9034, 0.8522, 0.5146], ["O", 0.7433, 0.0278, 0.7989], ["O", 0.4336, 0.173, 0.941], ["Be", 0.3997, 0.4035, 0.9197], ["O", 0.3485, 0.5662, 0.6906], ["O", 0.1524, 0.3815, 0.5405], ["Be", 0.1592, 0.5192, 0.541], ["O", 0.2238, 0.3119, 0.8238], ["Be", 0.8837, 0.3383, 0.8092], ["O", 0.6535, 0.2402, 0.8059], ["Hf", 0.0532, 0.6678, 0.9024], ["O", 0.409, 0.9171, 0.7767], ["Be", 0.6186, 0.4622, 0.9093], ["O", 0.0241, 0.4379, 0.6415], ["O", 0.3454, 0.7291, 0.8286], ["Be", 0.566, 0.8699, 0.6059], ["Hf", 0.9889, 0.795, 0.791], ["Be", 0.2163, 0.639, 0.8234], ["O", 0.4621, 0.8747, 0.5155], ["Be", 0.2083, 0.2722, 0.5696], ["O", 0.681, 0.6222, 0.7538], ["Be", 0.3008, 0.5393, 0.9004], ["Be", 0.3334, 0.3767, 0.832], ["Be", 0.6557, 0.9893, 0.7659], ["O", 0.1855, 0.9953, 0.6018], ["O", 0.5811, 0.0886, 0.5143], ["O", 0.5712, 0.9924, 0.9545], ["O", 0.0196, 0.0405, 0.9019], ["Be", 0.8528, 0.3837, 0.7377], ["Hf", 0.4896, 0.8803, 0.7173], ["Be", 0.4277, 0.382, 0.5523], ["Be", 0.4393, 0.0522, 0.7836], ["Be", 0.4203, 0.5374, 0.6505], ["O", 0.8809, 0.7961, 0.6428], ["O", 0.5497, 0.7608, 0.9531], ["O", 0.0948, 0.1952, 0.9631], ["Be", 0.569, 0.8778, 0.9322], ["O", 0.7225, 0.2484, 0.5566], ["O", 0.9572, 0.7163, 0.852], ["Be", 0.65, 0.8252, 0.8632], ["O", 0.461, 0.1318, 0.8305], ["Be", 0.8454, 0.2853, 0.5721], ["O", 0.1407, 0.5792, 0.5851], ["O", 0.6841, 0.3397, 0.6307], ["O", 0.7676, 0.8018, 0.887], ["O", 0.1589, 0.6014, 0.4998], ["O", 0.3444, 0.304, 0.5805], ["O", 0.7484, 0.6057, 0.8374], ["O", 0.2318, 0.7255, 0.7321], ["O", 0.4479, 0.6278, 0.6148], ["Be", 0.3803, 0.9196, 0.5542], ["Be", 0.9967, 0.8731, 0.5495], ["Be", 0.1227, 0.3513, 0.6396], ["Be", 0.7502, 0.469, 0.8323], ["O", 0.1929, 0.1575, 0.5387], ["Be", 0.4313, 0.3695, 0.7523], ["O", 0.6363, 0.1812, 0.6846], ["O", 0.9226, 0.6024, 0.5983], ["Be", 0.6211, 0.3205, 0.5829], ["O", 0.8682, 0.1842, 0.6132], ["Be", 0.1521, 0.7057, 0.5976], ["O", 0.1937, 0.9719, 0.8441], ["Be", 0.1898, 0.0088, 0.548], ["O", 0.5784, 0.5919, 0.8978], ["Be", 0.4674, 0.7009, 0.8064], ["O", 0.4668, 0.0291, 0.6843], ["Be", 0.4999, 0.6646, 0.9241], ["O", 0.8107, 0.8019, 0.8034], ["O", 0.9147, 0.365, 0.9805], ["O", 0.5176, 0.3907, 0.9388], ["Be", 0.2513, 0.9429, 0.8973], ["O", 0.0139, 0.3611, 0.8114], ["O", 0.3428, 0.8556, 0.6838], ["O", 0.5157, 0.6352, 0.5169], ["Hf", 0.0236, 0.1343, 0.5828], ["O", 0.8557, 0.1963, 0.9214], ["O", 0.3534, 0.1846, 0.6457], ["Hf", 0.8138, 0.4784, 0.6421], ["Be", 0.2257, 0.7857, 0.6797], ["O", 0.2049, 0.6074, 0.8743], ["O", 0.4623, 0.2484, 0.7226], ["O", 0.8168, 0.3538, 0.8542], ["Be", 0.1425, 0.263, 0.922], ["Hf", 0.3341, 0.0015, 0.6403], ["O", 0.0591, 0.3209, 0.8923], ["Be", 0.1033, 0.0793, 0.9378], ["Hf", 0.2718, 0.1344, 0.8377], ["O", 0.0888, 0.1473, 0.828], ["O", 0.1237, 0.2471, 0.6102], ["Hf", 0.5265, 0.0753, 0.8967], ["O", 0.2196, 0.0204, 0.9437], ["Be", 0.3028, 0.7212, 0.8788], ["Hf", 0.7474, 0.8545, 0.6808], ["O", 0.381, 0.4058, 0.506], ["Hf", 0.287, 0.1982, 0.7133], ["O", 0.5449, 0.2039, 0.5929], ["Be", 0.8649, 0.5262, 0.5535], ["O", 0.9112, 0.575, 0.6877], ["O", 0.6895, 0.5798, 0.6327], ["O", 0.6034, 0.7723, 0.57], ["O", 0.9839, 0.0475, 0.7081], ["O", 0.1415, 0.7542, 0.8158], ["Be", 0.2609, 0.4657, 0.697], ["O", 0.8677, 0.2128, 0.7815], ["O", 0.1539, 0.6728, 0.9671], ["O", 0.8276, 0.9742, 0.9408], ["O", 0.2421, 0.7364, 0.6304], ["O", 0.4614, 0.6995, 0.7489], ["Be", 0.1104, 0.9756, 0.7063], ["O", 0.9549, 0.2535, 0.5418], ["O", 0.5156, 0.5703, 0.8117], ["O", 0.047, 0.7969, 0.5875], ["O", 0.1278, 0.2221, 0.7428], ["O", 0.4034, 0.0569, 0.5754], ["O", 0.9826, 0.0027, 0.6239], ["O", 0.6625, 0.882, 0.7375], ["O", 0.7489, 0.4185, 0.7057], ["Hf", 0.9039, 0.3745, 0.9137], ["O", 0.593, 0.8332, 0.6584], ["O", 0.9639, 0.4806, 0.5205], ["Be", 0.0196, 0.3643, 0.5329], ["Be", 0.3478, 0.3259, 0.6351], ["O", 0.9767, 0.3865, 0.726], ["O", 0.2432, 0.2051, 0.8989], ["O", 0.9555, 0.7783, 0.9425], ["O", 0.7402, 0.4363, 0.9319], ["O", 0.8425, 0.4161, 0.5823], ["O", 0.3583, 0.0269, 0.8875], ["Be", 0.5243, 0.2349, 0.8087], ["O", 0.6724, 0.1963, 0.9741], ["Hf", 0.6992, 0.1401, 0.625], ["O", 0.0978, 0.8617, 0.6732], ["Be", 0.3156, 0.1177, 0.9257], ["O", 0.317, 0.1143, 0.7719], ["Be", 0.0332, 0.5339, 0.6074], ["O", 0.1136, 0.9309, 0.758], ["Be", 0.2763, 0.7523, 0.9493], ["Be", 0.0535, 0.0274, 0.8518], ["Be", 0.0909, 0.2935, 0.8437], ["O", 0.1982, 0.5479, 0.7886], ["O", 0.7843, 0.0119, 0.6657], ["Be", 0.8239, 0.7151, 0.8535], ["O", 0.5329, 0.4566, 0.7361], ["O", 0.5524, 0.0616, 0.756], ["Be", 0.8482, 0.8506, 0.9238], ["O", 0.2857, 0.4486, 0.9395], ["O", 0.9016, 0.7992, 0.7214], ["Be", 0.9722, 0.8216, 0.6791], ["O", 0.6202, 0.0008, 0.5976], ["O", 0.7554, 0.6018, 0.5389], ["Be", 0.9362, 0.729, 0.6065], ["O", 0.34, 0.826, 0.9853], ["O", 0.5993, 0.75, 0.8255], ["O", 0.2392, 0.3694, 0.6606], ["O", 0.3834, 0.4491, 0.8702], ["Hf", 0.0076, 0.1195, 0.7676], ["O", 0.045, 0.9947, 0.536]]}, "definitions": "The barrier for holes is the channel's valence edge less the insulator's, and that for electrons is the insulator's conduction edge less the channel's. By our own rule, the glass's valence edge passes over one filled level for every 20 anions, which in oxides usually puts it 0.2 to 0.7 eV under the highest, and with nitrogen can put it further. Its conduction edge passes over up to as many empty levels that are spread over fewer than ten atoms.", "run_times": ["r²SCAN and HSE06 on the channel's crystal in our DFT code (8 atoms): 279 s on 16 vCPUs (AMD EPYC).", "melt, quench and vibrations of the glass with PET-MAD, 6 runs (132 atoms): 2,787 to 2,950 s each on 4 vCPUs (AMD EPYC).", "r²SCAN relaxation of the glass in our DFT code, 6 runs (132 atoms): 144 to 952 s each on 16 vCPUs (AMD EPYC, Intel Xeon).", "levels of the glass in our DFT code, once with HSE06 and twice with dielectric-dependent PBE0, 6 runs (132 atoms): 293 to 838 s each on 16 vCPUs (AMD EPYC, Intel Xeon).", "melt and quench of the insulator on the channel with PET-MAD, 10 runs (287 atoms): 666 to 1,872 s each on 16 vCPUs (AMD EPYC, Intel Xeon).", "r²SCAN relaxation of the stack in our DFT code, 10 runs (287 atoms): 235 to 512 s each on 16 vCPUs (AMD EPYC, Intel Xeon)."]}